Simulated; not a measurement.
{"title": "A matched pair for the selective deposition of HfO₂: HfCl₄, with SiMe₂(NMe₂)₂ as the inhibitor, on oxidised Ru and on SiO₂", "precursor": "HfCl₄ [hafnium tetrachloride]", "inhibitor": "SiMe₂(NMe₂)₂ [bis(dimethylamino)dimethylsilane]", "co-reactant": "H₂O [water]", "series": ["Selective deposition: HfCl₄ [hafnium tetrachloride], after SiMe₂(NMe₂)₂ [bis(dimethylamino)dimethylsilane], on two surfaces. The first is each member in turn, and the second is amorphous SiO₂ with 4.1 OH per nm²", "Selective deposition: HfCl₄ [hafnium tetrachloride], after each inhibitor, on two surfaces. The first is a disordered RuO₂ layer on Ru(0001), with 3.8 OH per nm² (a model of ruthenium's native oxide), and the second is amorphous SiO₂ with 4.1 OH per nm²"], "method": "Plane-wave PAW DFT, on periodic slabs. Learned potentials quenched any glass and proposed the poses and paths, and r²SCAN+rVV10 refined the lowest, so it gives the structures, bond lengths and charges. The other functionals' energies are single points on those structures, with hybrids only where the slab has a gap. A lower pose or path may exist, and only a few sorts of first reaction were searched. On a layer those were up to three sorts at what is left of the surface, and one attack on the inhibitor.", "known_errors": "Such calculations failed our test of whether they predict a measured selectivity. A kinetic rule, which we fixed beforehand, turned their energies into a call of growth on one surface, on the other, or with no selectivity. It was right for 22 of 50 published cases (44%), where always saying “no selectivity” is right for 25. Of the 25 selective cases it got 6 and had 3 backwards, and it called 9 of the other 25 selective. Where all the functionals agreed it was right for 19 of 38. On 24 further cases it got 11, as does that same guess. This tests the slabs, the energies and that rule together, and says nothing of any one energy's accuracy. The simpler comparisons of rates that are given here weren't tested themselves, and neither they nor the methods' agreement should be read as a forecast of whether or where a film grows. Each surface is one small, ideal patch, which is taken to stay as it is. A rate is that of the most reactive site that was found, however scarce, so a face with few such sites can seem as reactive as one with many. Steps, grain boundaries, dirt, later reactions, the precursor's decomposition in the gas and the growth of nuclei are left out, so a ratio of first steps' rates isn't a film's selectivity. This method's transition states missed our check against measurements: r²SCAN+rVV10 put 18 of 19, mostly of small molecules on silicon and metals, lower against the gas than experiments do, and was off by 0.38 eV on average (76% of their mean size, or 3.7 decades in a rate at 250 °C), and rev-vdW-DF2 by 0.30 eV (59%). A second check judged r²SCAN+rVV10's mean errors by pass marks that we fixed beforehand. Its measurements are mostly of small molecules, and its desorptions mostly of weakly bound ones, near 200 K. The 55 free-energy barriers to desorption from metals were 22% off, mostly too high, which passes, but is no better than guessing one value for all (rev-vdW-DF2 was 30% off, mostly too low, and misses). Without Au and Ag r²SCAN+rVV10's error is 32%, which would miss. The 31 on bare oxides and graphite were 18% off, which passes (rev-vdW-DF2 was 29% off, and misses). The 20 prefactors of desorption were 1.5 decades off, mostly too high, which only just passes, but is no better than guessing one value for all. The 16 free-energy barriers to a first reaction on metals were 26% off, mostly too low, which misses (rev-vdW-DF2 was 26% off, mostly too low, and misses). The 14 free-energy barriers to a layer's decomposition on metals were 51% off, mostly too high, which misses, and is no better than guessing one value for all (rev-vdW-DF2 was 50% off, and misses). The worst was four times too high, in a perfect layer that left its fragments no free site, and 3 more layers gave no value. The 10 chances that a precursor reacts at a collision were 4.2 decades off, too high in 8, which misses, and is no better than guessing one value for all (rev-vdW-DF2 was 4.0 decades off, too high in 8, and misses). About half of those references are our estimates from the dose that saturates a face, whereas the calculation is for its best site. The 12 chances that H₂ or CH₄ reacts at a collision with a metal were 1.6 decades off, too high in 12, which passes (rev-vdW-DF2 was 1.0 decades off, too high in 10, and passes). The 43 full layers' densities were 27% off, which misses. On metals the outcome was right for 42 of 43 molecules that react on heating, and 18 of 27 that leave whole, which misses. Another 5 of its slowest cases hadn't ended. No rate was checked for a precursor of Mo, Ru or Hf, on a native oxide, or for any precursor on a layer. The SiO₂ slab isn't in its lowest form. The values here count from the slab as it was prepared, unless they say otherwise.", "definitions": "Energies are electronic ones, in eV, with no zero-point term. A binding energy, a top and a reaction energy count from the surface and the molecule apart, and are negative where they lie lower. A reaction's top is its highest saddle, or what stands in for one, and its products may lie higher still. Its barrier is that top above the whole molecule's bound state, as it's given. No barrier was searched between that state and the gas or a path's start, so the desorption barrier is taken as the binding's size. A reaction's values are those of the site where its path was followed, and its product may lie lower at another. A table of the fastest reaction's rates takes each method's own fastest at each temperature. But on a layer each reaction's way in from the gas was followed too, and gives the top where it's the harder step. A layer's loss counts from the intact layer, with any co-reactant apart. It's that of one of the better-held molecules, so a weaker one may go sooner, and the last ones later. A method that has no value for it is given r²SCAN+rVV10's in the fates. Those and the uptakes are a freshly dosed layer's, before any co-reactant. A star marks what is bound to the surface, and ·H a molecule or ligand that has taken up a hydrogen.", "rates": {"about": "Rates are by transition-state theory, from each named method's energies on r²SCAN+rVV10's structures, with a value for each temperature. The spread is the range of the methods' logarithms. rev-vdW-DF2 and optB88-vdW are close kin, so their agreement shows little. Gases are ideal, with their translation, rigid rotation, symmetry number and spin. Calculated vibrations are r²SCAN+rVV10's harmonic ones, of the whole molecule and of the surface's light atoms that it engages. A small imaginary one counts as real, and any under 50 cm⁻¹ is raised to that. Vibrations from the clean face are r²SCAN+rVV10's harmonic ones for the same sort of state without the inhibitor, so they leave out any entropy that crowding takes. Estimated vibrations come from a rule of ours, which turns a gas's rigid motions into soft vibrations and is fitted to calculated ones, so their prefactors are only typical ones. On 919 calculated states, most of them outside that fit, it misses the free energy's thermal part by 12% on average (about 13-fold in a rate at 280 °C), and by far more with bulky ligands, so it's shifted to match a like calculated state where there is one. Every site is taken to cover 0.2 nm², to match the calculated one, to ignore its neighbours and to trap each molecule that strikes it while it's empty. Desorption follows from that by detailed balance. “At once” marks a constant over kT/h, about 10¹³ s⁻¹, where this theory fails and no spread is given. A reaction's rate is how fast an unreacted site is converted for good, if that were its only reaction. A product can fall back until its by-product leaves, or until a further step uses it up, which is assumed to take a second. Only the time that a site spends unreacted is counted, so a rate can exceed that step's. A reaction with no barrier, whose product lies below the bound molecule, is taken straight from the gas, with no wait as that molecule, so its rate is an upper limit. A layer's group that leaves as a molecule counts as lost only once it's in the gas. The rate includes the wait for a molecule, so it can't exceed the collisions, and methods that all reach that limit may still differ on the barrier. Tunnelling, other conformers and a weakly bound molecule's free gliding are left out, so the spread isn't the whole error. These are single steps on an ideal face, and not rates of growth.", "celsius": [150, 250, 350], "pressures_Pa": {"precursor": 10, "inhibitor": 100, "co-reactant": 100}}, "surfaces": {"oxidised Ru": {"is": "a disordered RuO₂ layer on Ru(0001), with 3.8 OH per nm² (a model of ruthenium's native oxide)", "note": "This is one patch of 1.6 nm², whose sites differ from each other and from other patches', and it has many forms of much the same energy. Its thickness and oxygen content were set, and not calculated. In r²SCAN+rVV10 some of its Ru have weak moments, which weren't checked against a measurement.", "work_function_eV": {"r²SCAN+rVV10": 5.54}}, "SiO₂": {"is": "amorphous SiO₂ with 4.1 OH per nm²", "note": "This is one patch of 1.5 nm² of one glass, whose sites differ from each other and from other patches'. It has strained small rings, and hollows about 5 Å deep.", "slab's_band_edges_from_the_vacuum_eV": {"r²SCAN+rVV10": {"highest_filled": -8.15, "lowest_empty": -1.93}, "HSE06-D3(BJ)": {"highest_filled": -9.09, "lowest_empty": -1.75}}}}, "precursor_on_the_clean_surfaces": {"SiO₂": {"cell": "1.45 nm², 101 atoms before the gas, 1×1 k-points and 540 eV", "whole_molecule": {"held_by": "2 bonds between its Hf and the face's O and 2 hydrogen bonds between its Cl and the face's H", "shortest_distances_Å": {"its Hf to the face's O": 2.32, "its Cl to the face's H": 2.36}, "its_most_stretched_bond": "Hf–Cl, by 6%", "bader_charge_of_the_bound_molecule_e": -0.04, "binding_energy_eV": {"r²SCAN+rVV10": -1.32, "rev-vdW-DF2": -1.03, "optB88-vdW": -1.28, "HSE06-D3(BJ)": -1.36, "ωB97M-V": -1.44, "spread": "0.41 eV (31%)"}, "vibrations": "calculated", "desorption": {"log10_prefactor_per_second_at_250_C": 17.4, "log10_rate_constant_per_second": {"r²SCAN+rVV10": [3.0, 5.7, 7.6], "rev-vdW-DF2": [6.4, 8.5, 9.9], "optB88-vdW": [3.5, 6.2, 8.0], "HSE06-D3(BJ)": [2.5, 5.4, 7.3], "ωB97M-V": [1.6, 4.6, 6.7], "spread": [4.8, 3.9, 3.2]}}}, "fastest_reaction_by_r²SCAN+rVV10_at_250_C": {"equation": "O–H* + HfCl₄ → O–HfCl₃* + HCl", "sort": "exchange of its Cl with the face's O–H", "lengths_at_its_top_Å": {"O–H, parting": 1.39, "H–Cl, forming": 1.43, "Hf–O, forming": 2.1}, "reaction_energy_with_the_by_product_in_the_gas_eV": {"r²SCAN+rVV10": -0.56, "rev-vdW-DF2": -0.43, "optB88-vdW": -0.59, "HSE06-D3(BJ)": -0.66, "ωB97M-V": -0.67, "spread": "0.24 eV (43%)"}, "desorption_barrier_of_the_by_product_eV": {"r²SCAN+rVV10": 0.5, "rev-vdW-DF2": 0.4, "optB88-vdW": 0.49, "HSE06-D3(BJ)": 0.43, "ωB97M-V": 0.49, "spread": "0.10 eV (20%)"}, "vibrations": "calculated", "log10_prefactor_per_second_at_250_C": 12.5}}}, "inhibitor_on_the_clean_surfaces": {"oxidised Ru": {"cell": "1.57 nm², 132 atoms before the gas, 1×1 k-points and 540 eV", "doubts": ["Some of these results are doubtful; see the notes after them."], "whole_molecule": {"held_by": "2 bonds between its N and the face's Ru", "shortest_distances_Å": {"its N to the face's Ru": 2.15}, "its_most_stretched_bond": "Si–N, by 6%", "bader_charge_of_the_bound_molecule_e": 0.52, "binding_energy_eV": {"r²SCAN+rVV10": -2.01, "rev-vdW-DF2": -1.44, "optB88-vdW": -1.67, "spread": "0.57 eV (28%)"}, "vibrations": "calculated", "desorption": {"log10_prefactor_per_second_at_250_C": 21.7, "log10_rate_constant_per_second": {"r²SCAN+rVV10": [0.0, 4.2, 7.0], "rev-vdW-DF2": [6.7, 9.6, 11.5], "optB88-vdW": [4.0, 7.4, 9.7], "spread": [6.7, 5.4, 4.5]}}}, "fastest_reaction_by_r²SCAN+rVV10_at_250_C": {"equation": "O–H* + SiMe₂(NMe₂)₂ → O–SiMe₂(NMe₂)* + HNMe₂", "sort": "exchange of its NMe₂ with the face's O–H", "lengths_at_its_top_Å": {"O–H, parting": 2.16, "H–N, forming": 1.03, "Si–O, forming": 2.25}, "vibrations": "calculated and estimated", "log10_prefactor_per_second_at_250_C": 15.8}, "other_reactions": [{"equation": "SiMe₂(NMe₂)₂ → SiC₆H₁₈N₂(H)*, with what it took from the face in brackets", "r²SCAN+rVV10": {"reaction_energy_eV": -1.72}, "notes_on_the_results": {"doubts": ["No barrier was found.", "At 250 °C its product mostly falls back."]}}, {"equation": "SiMe₂(NMe₂)₂ → SiMe₂(NMe₂)* + NMe₂*", "doubts": ["Some of these results are doubtful; see the notes after them."], "r²SCAN+rVV10": {"reaction_energy_eV": -2.29}, "notes_on_the_results": {"doubts": ["Its reaction energy is that of a lower form of the product, to which no way was calculated."]}}], "notes_on_the_results": {"doubts": ["The face has rearranged under the bound molecule, in that 1 of its Ru–O bonds parted. The binding includes that, and no barrier to it was searched for.", "In r²SCAN+rVV10 the sizes of the face's moments grow by 4 μB in all under the bound molecule, and the binding includes that change."]}}, "SiO₂": {"cell": "1.45 nm², 101 atoms before the gas, 1×1 k-points and 540 eV", "whole_molecule": {"held_by": "2 hydrogen bonds between its N and the face's H", "shortest_distances_Å": {"its N to the face's H": 1.6}, "bader_charge_of_the_bound_molecule_e": 0.17, "binding_energy_eV": {"r²SCAN+rVV10": -1.3, "rev-vdW-DF2": -1.23, "optB88-vdW": -1.45, "HSE06-D3(BJ)": -1.28, "ωB97M-V": -1.21, "spread": "0.24 eV (18%)"}, "vibrations": "calculated", "desorption": {"log10_prefactor_per_second_at_250_C": 20.2, "log10_rate_constant_per_second": {"r²SCAN+rVV10": [5.7, 8.5, 10.3], "rev-vdW-DF2": [6.5, 9.1, 10.9], "optB88-vdW": [3.9, 7.0, 9.1], "HSE06-D3(BJ)": [5.9, 8.6, 10.4], "ωB97M-V": [6.7, 9.3, 11.0], "spread": [2.8, 2.3, 1.9]}}}, "fastest_reaction_by_r²SCAN+rVV10_at_250_C": {"equation": "O–H* + SiMe₂(NMe₂)₂ → O–SiMe₂(NMe₂)* + HNMe₂", "sort": "exchange of its NMe₂ with the face's O–H", "lengths_at_its_top_Å": {"O–H, parting": 1.95, "H–N, forming": 1.02}, "vibrations": "calculated", "log10_prefactor_per_second_at_250_C": 11.3}}}, "inhibitor_layers": {"oxidised Ru": {"form": "a layer of SiC₄H₁₂N from SiMe₂(NMe₂)₂, held by Si–O bonds, in place of some of the face's H (SiMe₂(NMe₂)₂ + H* → SiC₄H₁₂N* + C₂H₇N)", "doubts": ["Some of these results are doubtful; see the notes after them."], "molecules_in_the_cell": 3, "molecules_per_nm2": 1.9, "height_Å": 3.3, "bonds_to_the_face": {"Si–O": {"for_each_molecule": 1.0, "mean_Å": 1.67}, "N–Ru": {"for_each_molecule": 0.3, "mean_Å": 2.15}}, "share_of_the_face_hidden_from_above": 0.8, "widest_opening_from_above_Å": 2.9, "widest_opening_with_one_missing_Å": 7.0, "face's_protons_left_in_the_cell": {"O–H": 3}, "energy_of_adding_the_first_eV": {"r²SCAN+rVV10": -1.59, "rev-vdW-DF2": -1.2, "optB88-vdW": -1.38, "spread": "0.39 eV (25%)"}, "loss_by_heat": {"equation": "C₄H₁₂NOSi* + H* → C₄H₁₃NOSi", "doubts": ["Some of these results are doubtful; see the notes after them."], "note": "In r²SCAN+rVV10 its top is crossed far faster than this, and the rate is set by the escape of what leaves.", "reaction_energy_with_the_by_product_adsorbed_eV": {"r²SCAN+rVV10": 0.22, "rev-vdW-DF2": 0.31, "optB88-vdW": 0.34, "spread": "0.12 eV (55%)"}, "reaction_energy_with_the_by_product_in_the_gas_eV": {"r²SCAN+rVV10": 2.23, "rev-vdW-DF2": 1.77, "optB88-vdW": 2.11, "spread": "0.46 eV (21%)"}, "vibrations": "calculated", "log10_rate_per_molecule_per_second": {"r²SCAN+rVV10": [-5.4, -0.6, 2.7], "rev-vdW-DF2": [0.1, 3.9, 6.5], "optB88-vdW": [-4.0, 0.6, 3.7], "spread": [5.5, 4.5, 3.8]}, "notes_on_the_results": {"doubts": ["The layer is crowded, in that its weakest molecule gains 0.4 eV less than a lone one in r²SCAN+rVV10. Any one molecule's loss can relieve that, so a fast loss may only thin the layer."]}}, "loss_by_H₂O": {"equation": "C₄H₁₂NOSi* + H₂O → C₄H₁₃NOSi + OH*", "doubts": ["Some of these results are doubtful; see the notes after them."], "reaction_energy_with_the_by_product_in_the_gas_eV": {"r²SCAN+rVV10": 0.57, "rev-vdW-DF2": 0.53, "optB88-vdW": 0.8, "spread": "0.27 eV (47%)"}, "vibrations": "calculated", "log10_rate_per_molecule_per_second": {"r²SCAN+rVV10": [1.7, 2.0, 2.1], "rev-vdW-DF2": [-0.6, -0.1, 0.3], "optB88-vdW": [-0.8, 0.4, 0.8], "spread": [2.5, 2.1, 1.8]}, "notes_on_the_results": {"doubts": ["A stretch of its way has no located saddle, and a higher one may lie there.", "This is of H₂O's binding. The face has rearranged under the bound molecule, in that 1 of its Ru–O bonds parted. The binding includes that, and no barrier to it was searched for.", "The layer is crowded, in that its weakest molecule gains 0.4 eV less than a lone one in r²SCAN+rVV10. Any one molecule's loss can relieve that, so a fast loss may only thin the layer."]}}, "notes_on_the_results": {"doubts": ["The program warned of the cell with 2 molecules (lower energy magnetic state).", "The program warned of the cell with 3 molecules (unconfirmed state)."]}}, "SiO₂": {"form": "a layer of SiC₄H₁₂N from SiMe₂(NMe₂)₂, held by Si–O bonds, in place of some of the face's H (SiMe₂(NMe₂)₂ + H* → SiC₄H₁₂N* + C₂H₇N)", "molecules_in_the_cell": 3, "molecules_per_nm2": 2.1, "height_Å": 3.8, "bonds_to_the_face": {"Si–O": {"for_each_molecule": 1.0, "mean_Å": 1.68}}, "share_of_the_face_hidden_from_above": 0.74, "widest_opening_from_above_Å": 4.0, "widest_opening_with_one_missing_Å": 6.1, "face's_protons_left_in_the_cell": {"O–H": 3}, "energy_of_adding_the_first_eV": {"r²SCAN+rVV10": -1.47, "rev-vdW-DF2": -1.4, "optB88-vdW": -1.56, "HSE06-D3(BJ)": -1.49, "ωB97M-V": -1.41, "spread": "0.16 eV (11%)"}, "loss_by_heat": {"equation": "C₄H₁₂NOSi* + H* → C₄H₁₃NOSi", "doubts": ["Some of these results are doubtful; see the notes after them."], "reaction_energy_with_the_by_product_in_the_gas_eV": {"r²SCAN+rVV10": 2.52, "rev-vdW-DF2": 2.26, "optB88-vdW": 2.59, "HSE06-D3(BJ)": 2.54, "ωB97M-V": 2.56, "spread": "0.33 eV (13%)"}, "vibrations": "calculated", "log10_rate_per_molecule_per_second": {"r²SCAN+rVV10": [-11.2, -6.6, -3.4], "rev-vdW-DF2": [-9.2, -4.9, -2.0], "optB88-vdW": [-10.5, -5.7, -2.6], "HSE06-D3(BJ)": [-10.9, -6.3, -3.2], "ωB97M-V": [-10.9, -6.3, -3.2], "spread": [2.0, 1.7, 1.4]}, "notes_on_the_results": {"doubts": ["Another proposed path, which might be lower, came to nothing in DFT.", "A path with a saddle 0.22 eV lower was passed over, for its poorer product or its other stages.", "The layer is crowded, in that its weakest molecule gains 0.5 eV less than a lone one in r²SCAN+rVV10. Any one molecule's loss can relieve that, so a fast loss may only thin the layer."]}}, "loss_by_H₂O": {"equation": "C₄H₁₂NSi* + H₂O → C₄H₁₃NOSi + H*", "doubts": ["Some of these results are doubtful; see the notes after them."], "reaction_energy_with_the_by_product_in_the_gas_eV": {"r²SCAN+rVV10": 0.35, "rev-vdW-DF2": 0.25, "optB88-vdW": 0.52, "HSE06-D3(BJ)": 0.47, "ωB97M-V": 0.52, "spread": "0.27 eV (77%)"}, "vibrations": "calculated", "log10_rate_per_molecule_per_second": {"r²SCAN+rVV10": [-10.5, -8.3, -6.8], "rev-vdW-DF2": [-10.3, -8.2, -6.7], "optB88-vdW": [-10.3, -8.2, -6.7], "HSE06-D3(BJ)": [-11.8, -9.4, -7.7], "ωB97M-V": [-11.7, -9.3, -7.7], "spread": [1.5, 1.2, 1.0]}, "notes_on_the_results": {"doubts": ["The layer is crowded, in that its weakest molecule gains 0.5 eV less than a lone one in r²SCAN+rVV10. Any one molecule's loss can relieve that, so a fast loss may only thin the layer."]}}}}, "precursor_on_a_full_layer": {"oxidised Ru": {"note": "These take the layer as given, though r²SCAN+rVV10 doesn't show it to stay at 350 °C.", "cell": "1.57 nm², with 183 atoms in the slab and its layer, 1×1 k-points and a cutoff of 540 eV", "not_searched": ["No further reaction was searched, since in the learned potential the precursor reacts freely with the face itself."], "whole_molecule": {"held_by": "bonding of its Hf to an inhibitor's N", "shortest_distances_Å": {"its Hf to an inhibitor's N": 2.5}, "height_of_its_Hf_above_the_undisturbed_layer's_highest_heavy_atom_Å": 2.1, "bader_charge_of_the_bound_molecule_e": -0.08, "binding_energy_eV": {"r²SCAN+rVV10": -0.73, "rev-vdW-DF2": -0.5, "optB88-vdW": -0.68, "spread": "0.23 eV (32%)"}, "vibrations": "estimated", "desorption": {"log10_prefactor_per_second_at_250_C": 18.7, "log10_rate_constant_per_second": {"r²SCAN+rVV10": [11.1, 12.6, "at once"], "rev-vdW-DF2": ["at once", "at once", "at once"], "optB88-vdW": [11.7, "at once", "at once"]}}}, "fastest_reaction_by_r²SCAN+rVV10_at_250_C": {"equation": "HfCl₄ → HfCl₃* + Cl*", "doubts": ["Some of these results are doubtful; see the notes after them."], "sort": "scission of its Hf–Cl bond", "reaction_energy_eV": {"r²SCAN+rVV10": -1.93, "rev-vdW-DF2": -1.39, "optB88-vdW": -1.63, "spread": "0.54 eV (28%)"}, "vibrations": "from the clean face and estimated", "notes_on_the_results": {"doubts": ["No barrier was found on the path to its product. By r²SCAN+rVV10 at 250 °C its product mostly falls back, so its rate rests on the assumed further step, and would be higher if that is quicker.", "That nothing hinders its way from the gas is the learned potential's finding alone."]}}}, "SiO₂": {"cell": "1.45 nm², with 152 atoms in the slab and its layer, 1×1 k-points and a cutoff of 540 eV", "whole_molecule": {"held_by": "bonding of its Hf to the face's O, bonding of its Hf to an inhibitor's N and hydrogen bonding of its Cl to the face's H", "shortest_distances_Å": {"its Cl to the face's H": 2.38, "its Hf to an inhibitor's N": 2.51, "its Hf to the face's O": 2.29}, "height_of_its_Hf_above_the_undisturbed_layer's_highest_heavy_atom_Å": -0.4, "bader_charge_of_the_bound_molecule_e": -0.09, "binding_energy_eV": {"r²SCAN+rVV10": -1.1, "rev-vdW-DF2": -0.74, "optB88-vdW": -1.0, "HSE06-D3(BJ)": -1.06, "ωB97M-V": -1.35, "spread": "0.61 eV (55%)"}, "vibrations": "estimated", "desorption": {"log10_prefactor_per_second_at_250_C": 17.4, "log10_rate_constant_per_second": {"r²SCAN+rVV10": [7.1, 8.8], "rev-vdW-DF2": [8.9, 10.5, 11.6], "optB88-vdW": [5.8, 8.1, 9.6], "HSE06-D3(BJ)": [5.1, 7.4, 9.0], "ωB97M-V": [1.6, 6.7]}}}}}, "precursor_on_a_layer_with_one_molecule_missing": {"oxidised Ru": {"note": "These take the layer as given, though r²SCAN+rVV10 doesn't show it to stay at 350 °C.", "cell": "1.57 nm², with 166 atoms in the slab and its layer, 1×1 k-points and a cutoff of 540 eV", "doubts": ["Some of these results are doubtful; see the notes after them."], "not_searched": ["No further reaction was searched, since in the learned potential the precursor reacts freely with the face itself."], "whole_molecule": {"held_by": "bonding of its Hf to the face's O and hydrogen bonding of its Cl to the face's H", "shortest_distances_Å": {"its Cl to the face's H": 1.96, "its Hf to the face's O": 2.13}, "height_of_its_Hf_above_the_undisturbed_layer's_highest_heavy_atom_Å": -0.4, "bader_charge_of_the_bound_molecule_e": -0.16, "binding_energy_eV": {"r²SCAN+rVV10": -2.09, "rev-vdW-DF2": -1.74, "optB88-vdW": -1.97, "spread": "0.35 eV (17%)"}, "vibrations": "estimated", "desorption": {"log10_prefactor_per_second_at_250_C": 18.7, "log10_rate_constant_per_second": {"r²SCAN+rVV10": [-5.1, -0.5, 2.5], "rev-vdW-DF2": [-0.9, 2.8, 5.4], "optB88-vdW": [-3.7, 0.6, 3.5], "spread": [4.2, 3.3, 2.9]}}}, "fastest_reaction_by_r²SCAN+rVV10_at_250_C": {"equation": "HfCl₄ → HfCl₃* + Cl*", "doubts": ["Some of these results are doubtful; see the notes after them."], "sort": "scission of its Hf–Cl bond", "lengths_at_its_top_Å": {"Hf–Cl, parting": 2.79}, "reaction_energy_eV": {"r²SCAN+rVV10": -3.04, "rev-vdW-DF2": -2.63, "optB88-vdW": -2.88, "spread": "0.41 eV (13%)"}, "vibrations": "from the clean face and estimated", "log10_prefactor_per_second_at_250_C": 13.1, "notes_on_the_results": {"doubts": ["Other bonds changed too, or an inhibitor was pushed up, and the energies include that."]}}, "notes_on_the_results": {"doubts": ["Other bonds changed too, or an inhibitor was pushed up, and the energies include that."]}}, "SiO₂": {"cell": "1.45 nm², with 135 atoms in the slab and its layer, 1×1 k-points and a cutoff of 540 eV", "whole_molecule": {"held_by": "bonding of its Hf to the face's O, bonding of its Hf to an inhibitor's N and hydrogen bonding of its Cl to the face's H", "shortest_distances_Å": {"its Cl to the face's H": 2.46, "its Hf to an inhibitor's N": 2.49, "its Hf to the face's O": 2.26}, "height_of_its_Hf_above_the_undisturbed_layer's_highest_heavy_atom_Å": -0.7, "bader_charge_of_the_bound_molecule_e": -0.1, "binding_energy_eV": {"r²SCAN+rVV10": -1.16, "rev-vdW-DF2": -0.82, "optB88-vdW": -1.07, "HSE06-D3(BJ)": -1.2, "ωB97M-V": -1.4, "spread": "0.58 eV (50%)"}, "vibrations": "estimated", "desorption": {"log10_prefactor_per_second_at_250_C": 18.0, "log10_rate_constant_per_second": {"r²SCAN+rVV10": [4.1, 6.8, 8.5], "rev-vdW-DF2": [8.1, 10.0, 11.3], "optB88-vdW": [5.1, 7.6, 9.2], "HSE06-D3(BJ)": [3.6, 6.4, 8.2], "ωB97M-V": [1.2, 4.4, 6.6], "spread": [6.9, 5.6]}}}, "fastest_reaction_by_r²SCAN+rVV10_at_250_C": {"equation": "O–H* + HfCl₄ → O–HfCl₃* + HCl", "doubts": ["Some of these results are doubtful; see the notes after them."], "sort": "exchange of its Cl with the face's O–H", "lengths_at_its_top_Å": {"H–Cl, forming": 1.32, "Hf–O, forming": 2.01}, "reaction_energy_with_the_by_product_in_the_gas_eV": {"r²SCAN+rVV10": -0.53, "rev-vdW-DF2": -0.35, "optB88-vdW": -0.58, "HSE06-D3(BJ)": -0.57, "ωB97M-V": -0.74, "spread": "0.39 eV (74%)"}, "vibrations": "from the clean face and estimated", "log10_prefactor_per_second_at_250_C": 13.1, "notes_on_the_results": {"doubts": ["Its saddle is so flat that the precursor's and the reacting atoms' vibrations show no unstable mode, so it may be only a shoulder.", "In the learned potential its products didn't keep the equation's bonds while they lay together on the surface, so only their energy apart is given.", "The search met a form of the layer that lies 0.30 eV below the one that it was given, and its energies count from that."]}}, "other_reactions": [{"equation": "O–[C₄H₁₂NSi]* + HfCl₄ → O–HfCl₃* + [C₄H₁₂NSi]Cl, where the inhibitor's group is in square brackets", "r²SCAN+rVV10": {"reaction_energy_with_the_by_product_in_the_gas_eV": 0.0}, "notes_on_the_results": {"doubts": ["The search met a form of the layer that lies 0.30 eV below the one that it was given, and its energies count from that."]}}], "notes_on_the_results": {"doubts": ["The search met a form of the layer that lies 0.30 eV below the one that it was given, and its energies count from that."]}}}, "run_times": {"about": "Measured hours of all the calculations that this pair draws on, most of which other records share. A card is a GPU.", "programs": ["dft", "dft", "PET-MAD-S 1.6.0", "PET-OMat-S 1.0.0", "dft-python", "dft-python", "simple-dftd3 1.7"], "r²SCAN+rVV10": {"core_hours": 3996.94, "card_hours": 5.45}, "rev-vdW-DF2": {"core_hours": 299.48}, "optB88-vdW": {"core_hours": 361.78}, "HSE06-D3(BJ)": {"core_hours": 19.72, "card_hours": 0.17}, "ωB97M-V": {"core_hours": 30.64, "card_hours": 0.32}, "searches, and other runs": {"core_hours": 1879.23, "card_hours": 0.19}}}